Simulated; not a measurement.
{"material": "amorphous Hf₅₉La₂₂Ti₁₉ oxide", "nominal_atomic_percent": {"Hf": 20.42, "La": 7.61, "O": 65.4, "Ti": 6.57}, "how_its_cells_were_made": "The learned potential PET-MAD-S 1.6 cooled 6 melts of about 101 atoms (starting temperature 4300 to 4500 K) at 96 to 98 K/ps, with its pressure corrected to DFT's, to 45% of their starting temperature, and then to 300 K in a few ps. VASP, in r²SCAN+rVV10 without spin, then relaxed each glass's atoms and volume at 0 K. Springs kept the hot anions from pairing. So fast a quench leaves more disorder than a real glass has, and the composition may really crystallise or unmix.", "cell": "Number 3 of 6. One cell's values scatter about the glass's.", "atoms_in_the_cell": {"Hf": 20, "La": 8, "O": 66, "Ti": 7}, "structure": {"method": "A learned potential's quench, last relaxed in r²SCAN+rVV10 by our DFT code.", "cubic_cell_side_angstrom": 10.889, "positions_angstrom": {"Hf": [[1.04, 2.59, 3.68], [3.22, 5.69, 5.14], [5.47, 10.74, 1.54], [7.86, 8.86, 2.12], [4.03, 2.19, 10.46], [7.32, 2.03, 9.08], [3.5, 0.64, 4.65], [10.88, 8.06, 1.0], [0.85, 0.64, 6.5], [6.0, 5.75, 9.59], [4.23, 5.69, 1.54], [9.26, 6.61, 7.07], [7.05, 3.54, 1.05], [0.21, 1.97, 9.45], [9.18, 1.01, 1.55], [8.79, 2.51, 6.29], [0.56, 4.25, 6.56], [3.21, 8.95, 6.67], [6.84, 1.86, 3.81], [9.55, 5.44, 10.37]], "La": [[1.61, 0.14, 1.11], [8.91, 5.31, 3.65], [7.97, 8.87, 9.35], [3.92, 3.01, 7.16], [6.13, 7.83, 4.72], [4.08, 8.75, 10.1], [2.04, 5.53, 9.35], [0.0, 8.83, 4.45]], "O": [[4.55, 9.72, 7.97], [10.81, 1.42, 2.57], [0.12, 5.74, 7.87], [2.45, 8.05, 8.41], [6.03, 9.24, 2.89], [3.82, 9.28, 1.65], [2.35, 6.67, 1.61], [7.08, 3.07, 7.33], [2.51, 4.98, 6.89], [2.63, 1.78, 2.48], [10.06, 6.89, 5.32], [9.96, 10.63, 6.12], [3.56, 3.75, 9.27], [7.27, 0.12, 8.08], [0.31, 6.43, 10.74], [8.94, 7.76, 0.45], [3.0, 2.68, 4.72], [5.52, 5.12, 7.79], [4.07, 6.32, 10.44], [1.11, 4.68, 4.68], [3.96, 0.17, 0.04], [3.19, 4.75, 3.19], [7.47, 6.09, 5.88], [6.74, 3.8, 9.9], [10.65, 6.79, 2.64], [4.06, 7.27, 6.04], [7.67, 7.06, 3.01], [4.95, 1.09, 3.24], [10.7, 3.89, 9.87], [6.76, 9.67, 0.41], [5.79, 3.51, 2.83], [2.99, 0.35, 6.62], [6.09, 5.43, 0.83], [4.44, 6.94, 3.18], [6.04, 7.72, 9.36], [0.65, 0.05, 8.48], [4.96, 4.6, 5.32], [9.42, 4.47, 6.41], [2.0, 1.86, 10.37], [8.18, 6.09, 8.99], [1.44, 0.51, 4.53], [8.68, 4.81, 1.09], [3.45, 9.43, 4.51], [6.21, 9.9, 5.91], [1.14, 9.09, 10.5], [10.19, 8.16, 8.48], [9.28, 1.99, 8.21], [8.21, 8.45, 6.93], [9.73, 9.77, 1.86], [10.46, 0.73, 10.86], [8.22, 2.0, 0.02], [7.44, 0.33, 2.45], [5.19, 1.39, 5.81], [1.23, 2.54, 7.56], [5.73, 1.84, 0.73], [1.23, 9.29, 6.56], [3.81, 3.71, 1.07], [1.97, 7.06, 4.22], [5.21, 1.58, 8.74], [8.44, 9.24, 4.3], [1.33, 8.99, 2.45], [8.27, 2.68, 2.57], [0.53, 4.12, 2.38], [10.74, 2.41, 5.44], [7.9, 1.01, 5.28], [7.51, 3.53, 4.91]], "Ti": [[8.21, 10.01, 5.9], [3.05, 8.28, 2.97], [5.61, 0.15, 7.23], [0.8, 9.07, 8.61], [3.98, 3.04, 2.87], [1.26, 5.71, 2.86], [6.51, 4.62, 6.28]]}}, "density": {"method": "The volume that VASP's r²SCAN+rVV10 gave after the learned potential's quench.", "known_error": "It was 4% from the measured density (root mean square) in 45 oxide glasses and dense films.", "g_per_cm3": 7.81}, "thermal_conductivity": {"method": "Calculated by the harmonic theory of Allen and Feldman, in r²SCAN+rVV10 without spin, by our plane-wave PAW DFT code. That relaxed the cell's atoms again at its volume, to 0.003 eV/Å, and found its force constants by perturbation theory, at 500 eV and Γ. They were interpolated to 4×4×4 wavevectors, with the long-ranged forces of the Born charges. A mode's diffusivity sums its couplings to the others by the heat flux, and we gave that sum's delta function a Gaussian's standard deviation of 1.1 meV, which is four spacings of the lower half of the modes. The modes have Bose–Einstein statistics, and the structure is frozen at every temperature. Anharmonicity, the long free paths of sound waves, any electrons' heat and a film's interfaces are left out.", "known_error": "It usually reads low, and it failed its check on films. For about 55 bulk oxide glasses at room temperature, it gave a median 0.8 of the measured value, and 0.65 to 1.1 for eight in ten. About a quarter of those were measured as diffusivities, which we multiplied by our own heat capacities. For 19 oxide and nitride films the median was 0.8 too, but that range was 0.5 to 1.6, and it predicted the changes between one laboratory's films no better than assuming none. In–Zn and In–Ga–Zn oxides read 0.45 to 0.75, and no oxide of Hf or Zr could be checked. Other temperatures are nearly unchecked, and the cold values can be much lower still, as Si₃N₄'s was at 100 K.", "at_300_k_w_per_m_k": 0.837, "along_x_y_and_z_at_300_k_w_per_m_k": [0.852, 0.858, 0.8], "by_temperature_w_per_m_k": {"100 K": 0.42, "150 K": 0.576, "200 K": 0.693, "250 K": 0.777, "300 K": 0.837, "400 K": 0.912, "500 K": 0.953, "600 K": 0.978}}, "dielectric_response": {"method": "Perturbation theory in r²SCAN+rVV10 by our DFT code, on a shifted 2×2×2 mesh, with the ions' part from the harmonic modes at Γ. One soft mode can dominate that part in a cell.", "known_error": "These weren't themselves checked against measurements. In 356 oxide cells both constants were a median 2% above those of a method in VASP, whose static constant erred by about 25% against measured oxides. That one was 1.6 to 1.8 times too high for five of nine films with much La or Zr, and only 0.4 to 0.6 of the four highest measured constants, those of Nb₂O₅, SrTa₂O₆, LaLuO₃ and a bismuth borate.", "electronic_dielectric_constant": 4.58, "static_dielectric_constant": 23.2, "mean_born_charges_e": {"Hf": 5.01, "La": 4.35, "O": -2.55, "Ti": 4.72}}, "run_times": ["r²SCAN+rVV10 relaxation, perturbation theory with a field and Allen–Feldman sums in our DFT code (101 atoms): 796 s on 16 vCPUs (AMD EPYC)."]}